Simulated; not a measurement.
{"formula": "FePt4Zn3", "space_group": "Pmma", "property": "magnetic ground state among collinear orders", "method": {"name": "r²SCAN", "program": "dft", "known_error": "On metals of V to Ni other than oxides and halides in our tests, it told rightly whether a magnet has a net moment or is an antiferromagnet in 82 of 96, made strong magnets' net moments 14% too large on average, and gave moments to 13 of 22 that have no magnetic order. Its competing phases and elements may have used any of our builds. Put on one zero, their energies agreed within 0.13 meV per atom in nine of ten, but about one magnetic run in fifty ended in another state."}, "notes": ["The moments are spins alone, and a site's is that within a sphere whose radius is about 0.4 of its atom's shortest bond.", "A label such as Pt1 counts that element's sites, in the structure's order.", "The values with spin–orbit coupling rest on a further run, with no atom moved and the spins started along c. All the others leave it out.", "Moments that are too large can reverse the polarisation's sign, as they do in iron.", "r²SCAN puts the magnetic metals Cr, Fe and Co too low in energy beside many of their compounds, so one that has been made can seem unstable, most of all where that element is among its competing phases.", "In our tests r²SCAN made most magnetic metals' net moments too large, a few by over half. A weak moment can be several times too large, and even a large one may not be real."], "caution": "Some of these results are doubtful; see the notes after them.", "structure": {"cell": {"a": 8.896, "b": 5.64, "c": 4.516}, "sites": [["Fe", "2a", 0, 0, 0], ["Pt", "4h", 0, 0.2492, 0.5], ["Pt", "4k", 0.25, 0.2493, 0.0879], ["Zn", "2b", 0, 0.5, 0], ["Zn", "2e", 0.25, 0, 0.5895], ["Zn", "2f", 0.25, 0.5, 0.5872]], "relaxed_in": "r²SCAN", "starting_structure": "a calculated one from the Alexandria database"}, "values": {"magnetic_order": "ferromagnetic", "kind_of_order_is_decided_in_this_method": true, "net_moment_μB_per_formula_unit": 3.76, "magnetisation_T": 0.39, "site_moments_μB": {"Fe": 3.4, "Pt1": 0.13, "Pt2": 0.13}, "spin_polarisation_at_fermi_level_percent": -23, "with_spin_orbit": {"sizes_of_spin_moments_μB": {"Fe": 3.41}, "net_spin_moment_μB_per_formula_unit": 3.87}, "without_it_on_the_same_k_points": {"sizes_of_spin_moments_μB": {"Fe": 3.43}, "net_spin_moment_μB_per_formula_unit": 3.9}, "list_of_orders": [{"order": "parallel spins", "energy_meV_per_magnetic_atom": 0}, {"order": "spins opposed in none of the Fe–Fe pairs at 4.45 Å, none at 4.52 Å and half at 5.64 Å", "energy_meV_per_magnetic_atom": 27}, {"order": "spins opposed in half of the Fe–Fe pairs at 4.45 Å, none at 4.52 Å and none at 5.64 Å", "energy_meV_per_magnetic_atom": 36}, {"order": "spins opposed in none of the Fe–Fe pairs at 4.45 Å, none at 4.52 Å and all at 5.64 Å", "energy_meV_per_magnetic_atom": 38}, {"order": "spins opposed in all of the Fe–Fe pairs at 4.45 Å, none at 4.52 Å and none at 5.64 Å", "energy_meV_per_magnetic_atom": 90}]}, "ground_state": {"method": "r²SCAN", "program": "dft", "energy_above_hull_meV_per_atom": 31}, "notes_on_the_results": {"notes": ["By their coarse meshes of k-points, the list's energies can be several meV off.", "The polarisation is averaged over about 0.1 eV, and is negative since it favours the minority spin.", "This is the lowest state found from 14 collinear starts. The list's distances and energies, per Fe, are from rougher runs with fewer k-points, on the structure relaxed from parallel spins. With the two compared states relaxed and with the full k-points, the best other state of short period (spins opposed in none of the pairs at 4.45 Å, none at 4.52 Å and all at 5.64 Å) lies 31 meV per Fe higher. An order that turns over less often, as with two layers up and two down, or unevenly, as with one spin in four, lies closer to parallel spins, at +27 meV per Fe in the rougher runs, but isn't counted as the best other state. The list leaves out further states, from +54 up."]}}